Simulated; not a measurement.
{"formula": "Ni7Pt5", "space_group": "C2/m", "property": "band gap", "method": {"name": "HSE06, without phonons or spin–orbit coupling", "program": "dft", "known_error": "In our tests HSE06 closed several narrow gaps, of up to 0.3 eV, and an optical one of 0.75 eV. A zero can also be false where the real crystal has a lower symmetry."}, "notes": ["The remaining notes are on the crystal's structure and ground state.", "Another structure of this formula, one from Alexandria in space group P2, lies 14 meV per atom below the crystal.", "r²SCAN can give a metal moments that are too large, or that the real one lacks, and can choose the wrong order."], "values": {"band_gap_eV": 0.0}, "structure": {"cell": {"a": 7.458, "b": 7.513, "c": 5.815, "beta": 109.09}, "sites": [["Ni", "2a", 0, 0, 0], ["Ni", "4i", 0.155, 0, 0.6629], ["Ni", "8j", 0.0813, 0.2458, 0.3386], ["Pt", "2b", 0, 0.5, 0], ["Pt", "4e", 0.25, 0.25, 0], ["Pt", "4i", 0.3213, 0, 0.3475]], "relaxed_in": "r²SCAN", "starting_structure": "a calculated one from the Alexandria database"}, "ground_state": {"method": "r²SCAN", "program": "dft", "energy_above_hull_meV_per_atom": 38, "band_gap_eV": 0.0, "band_gap_with_spin_orbit_eV": 0.0, "magnetic_order": "ferromagnetic"}, "notes_on_the_results": {"notes": ["Neither spin has a gap at the Fermi level in HSE06."]}, "run_times": {"this_property": ["HSE06 single point with band energies (12 atoms, 100 k-points, bands at 15 k-points, spin-polarised): 2.4 min on 16 vCPUs (AMD EPYC).", "HSE06 single point (12 atoms, 100 k-points, spin-polarised): 1.9 min on 16 vCPUs (AMD EPYC).", "Together these used 68 vCPU-minutes."]}}